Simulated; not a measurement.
{"formula": "Rb2SnAsH", "space_group": "P2_1/m", "property": "spin–orbit splittings at the band edges", "method": {"name": "r²SCAN with spin–orbit coupling", "program": "dft", "known_error": "In our tests on 11 semiconductors with no atom heavier than tellurium, r²SCAN's split-off energies were typically 5% under the measured ones (in Carrier and Wei, arXiv:cond-mat/0403409), while its gaps are usually too narrow, and its spin splittings have had only one test against measurement (Sakano et al., arXiv:1205.3005)."}, "notes": ["The bands, and so the gap, were made self-consistent with spin–orbit coupling, with no atom moved.", "The crystal has an inversion, which with time reversal keeps every level twofold, so no band's spins are split.", "Coordinates of k are in the reciprocal axes of the conventional cell."], "caution": "The crystal's structure or ground state is in some doubt; see the notes after the results.", "structure": {"cell": {"a": 6.907, "b": 4.174, "c": 10.957, "beta": 101.4}, "sites": [["Rb", "2e", 0.205, 0.25, 0.4016], ["Rb", "2e", 0.7183, 0.25, 0.9418], ["Sn", "2e", 0.685, 0.25, 0.3056], ["As", "2e", 0.1593, 0.25, 0.799], ["H", "2e", 0.4352, 0.25, 0.2071]], "relaxed_in": "r²SCAN+rVV10", "starting_structure": "a calculated one from the Alexandria database"}, "values": {"r²SCAN_gap_without_the_coupling_eV": 0.83, "r²SCAN_gap_with_the_coupling_eV": 0.82, "valence_top_at": "zone-boundary point k = (0.5, 0, −0.5)", "conduction_bottom_at": "near k = (0.42, 0, −0.52)", "valence_spin_splitting_meV": 0, "valence_spin_splitting_coefficient_α_eV_Å": 0, "conduction_spin_splitting_meV": 0, "conduction_spin_splitting_coefficient_α_eV_Å": 0}, "ground_state": {"method": "r²SCAN+rVV10", "program": "dft", "energy_above_hull_meV_per_atom": 0, "magnetic_order": "none"}, "notes_on_the_results": {"notes": ["Without the coupling, neither edge is a threefold level that lies clear of the other bands, so no split-off energy is given.", "The remaining notes are on the crystal's structure and ground state.", "At its size, the gap in r²SCAN+rVV10 is typically 20 to 40% too narrow, by our tests, and can be under half the real one."]}, "run_times": {"this_property": ["r²SCAN single point, 2 runs (10 atoms): 11 s (36 k-points) and 21 s (140 k-points) on 4 vCPUs (Intel Xeon).", "r²SCAN single point with band energies (10 atoms, 80 k-points, bands at 151 k-points): 7 s on 16 vCPUs (AMD EPYC).", "r²SCAN single point with band energies, 2 runs (10 atoms, 80 k-points): 18 s (bands at 20 k-points) and 23 s (bands at 18 k-points) on 4 vCPUs (Intel Xeon).", "r²SCAN+SOC single point with band energies (10 atoms, 48 k-points, with a search for the band edges over many further k-points): 10 s on 16 vCPUs (AMD EPYC).", "Together these used 9.4 vCPU-minutes."]}}